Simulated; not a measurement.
{"formula": "Cd2Si2AsP3", "space_group": "C2", "property": "lattice thermal conductivity", "of": {"temperature_K": 600}, "method": {"name": "the phonons' Boltzmann equation with three-phonon, four-phonon and isotope scattering, and wave-like tunnelling between branches, on forces from r²SCAN", "program": "The DFT code, phono3py 4.13 and FourPhonon 1.3, with our own scripts for the force constants", "known_error": "In our test of r²SCAN near 300 K on 44 crystals that are bonded in three dimensions, it lay typically 13% above single crystals' measured values and 50% above polycrystals', and one in ten was off by a factor of 2."}, "notes": ["As and P are ordered here on sites with like surroundings, over which a real sample may mix them at random. The conductivity is the ordered model's. Scattering by disorder is left out, so the disordered alloy's may be several times lower, above all where it mixes unlike masses.", "The conductivity is a mean over directions, for the perfect lattice as it is at 0 K, whether or not that survives to this temperature.", "The force constants were fitted to the forces in 178 randomly displaced supercells, with Born charges found by perturbation theory with r²SCAN.", "The strongest bonds set the cubic forces' share, which says little of a loosely held atom.", "The carriers' medians are weighted by the heat that each mode carries, and that of the free path needn't be the product of the other two. These medians follow whichever modes still carry the heat, so more scattering can raise them.", "Branches are counted from the lowest at each wavevector.", "The phonons' mesh has 1,430 wavevectors, and a listed mode's share of the heat is that of all its equivalent wavevectors together. The modes nearest Γ also stand for the longer waves that the mesh misses, so their shares, and those of the lowest frequencies, depend on the mesh. The four-phonon rates are sampled at random, so the lifetime and share of a mode that is scattered mostly that way can be far off.", "Tunnelling between branches is in the conductivity, and is left out of the shares of the heat and of the medians.", "The grains' walls are taken to scatter every phonon.", "Wavevectors q are in the reciprocal axes of the conventional cell.", "The remaining notes are on the crystal's structure and ground state.", "The gap in r²SCAN is typically 20 to 30% too narrow, by our tests."], "values": {"conductivity_W_per_m_K": 4.5, "conductivity_by_axis_W_per_m_K": {"a": 4.5, "b": 4.4, "c": 4.7}, "isotopically_pure_conductivity_W_per_m_K": 4.5, "conductivity_in_100_nm_grains_W_per_m_K": 2.0, "frequency_below_which_heat_is_carried_in_100_nm_grains_cm-1": {"50%": 48, "90%": 171}, "percent_of_heat_by_the_lowest_three_branches_in_100_nm_grains": 68, "lattice_thermal_diffusivity_mm2_per_s": 2.5, "isochoric_heat_capacity_MJ_per_m3_K": 1.82, "heat_carriers": {"median_free_path_nm": 160, "median_speed_km_per_s": 2.9, "median_lifetime_ps": 47, "percent_of_heat_capacity_that_carries_half_the_heat": 0.22}, "frequency_below_which_heat_is_carried_cm-1": {"50%": 33, "90%": 81}, "percent_of_heat_by_frequency_cm-1": {"0 to 20": 13, "20 to 40": 50, "40 to 60": 22, "60 to 80": 5, "80 to 100": 3, "100 to 120": 0, "120 to 140": 1, "140 to 160": 1, "160 to 180": 2, "over 180": 3}, "percent_of_heat_by_branch": {"1": 35, "2": 29, "3": 21, "4": 2, "5": 3, "6": 2, "7 to 24": 7}, "modes_that_carry_the_most_heat": [{"branch": 3, "at": "q = (0, 1/13, 0)", "equivalent_wavevectors": 2, "frequency_cm-1": 24, "speed_km_per_s": 5.3, "lifetime_ps": 120, "percent_of_heat": 3.7}, {"branch": 1, "at": "q = (0, 0, 1/11)", "equivalent_wavevectors": 2, "frequency_cm-1": 16, "speed_km_per_s": 3.3, "lifetime_ps": 200, "percent_of_heat": 3.4}, {"branch": 3, "at": "q = (0, 0, 1/11)", "equivalent_wavevectors": 2, "frequency_cm-1": 33, "speed_km_per_s": 5.4, "lifetime_ps": 78, "percent_of_heat": 3.3}, {"branch": 2, "at": "q = (0, 1/13, 0)", "equivalent_wavevectors": 2, "frequency_cm-1": 16, "speed_km_per_s": 3.4, "lifetime_ps": 240, "percent_of_heat": 3.1}, {"branch": 2, "at": "q = (0, 1/13, 1/11)", "equivalent_wavevectors": 4, "frequency_cm-1": 22, "speed_km_per_s": 3.5, "lifetime_ps": 92, "percent_of_heat": 2.7}, {"branch": 1, "at": "q = (0, 1/13, 1/11)", "equivalent_wavevectors": 4, "frequency_cm-1": 21, "speed_km_per_s": 2.7, "lifetime_ps": 150, "percent_of_heat": 2.6}, {"branch": 1, "at": "q = (1/5, 0, 0)", "equivalent_wavevectors": 2, "frequency_cm-1": 21, "speed_km_per_s": 3.3, "lifetime_ps": 150, "percent_of_heat": 2.5}, {"branch": 3, "at": "q = (1/5, 0, −1/11)", "equivalent_wavevectors": 2, "frequency_cm-1": 35, "speed_km_per_s": 5.1, "lifetime_ps": 63, "percent_of_heat": 2.5}], "heat_capacity_weighted_anharmonic_linewidth_percent_of_frequency": 2.1, "cubic_forces_at_classical_thermal_displacements_percent_of_harmonic": 24, "four_phonon_percent_of_heat_carrying_phonons_scattering": 16, "tunnelling_percent_of_conductivity": 3}, "structure": {"cell": {"a": 12.007, "b": 5.73, "c": 5.77, "beta": 118.15}, "sites": [["Cd", "4c", 0.1289, 0, 0.8713], ["Si", "4c", 0.1271, 0.4871, 0.3822], ["As", "2a", 0, 0.7016, 0], ["P", "2b", 0, 0.2861, 0.5], ["P", "4c", 0.2497, 0.2394, 0.2969]], "relaxed_in": "r²SCAN", "starting_structure": "a calculated one from the Open Quantum Materials Database"}, "ground_state": {"method": "r²SCAN", "program": "dft", "energy_above_hull_meV_per_atom": 3, "magnetic_order": "none"}, "notes_on_the_results": {"notes": ["The conductivity would be 20% higher without four-phonon scattering, and unchanged in the relaxation-time approximation.", "Our own correction for the longest sound waves, which phono3py's mesh samples poorly, gives 19% of the conductivity.", "Tunnelling isn't calculated again for the mean values without four-phonon scattering, with one isotope of each element and in grains, but is held at 0.13 W/(m K).", "By the fitted force constants, the lowest optical mode at Γ is 64 cm⁻¹, with 77% of its kinetic energy on Cd and 11% on P; and the lowest mode of the waves that double the cell, at the zone-boundary point q = (1, 0, 0), is 50 cm⁻¹, with 75% of its kinetic energy on Cd and 19% on As.", "A separate calculation of its harmonic spectrum, by frozen waves, found no imaginary mode at its own wavevectors."]}, "run_times": {"this_property": ["Drawing of randomly displaced supercells: 1 s on 4 vCPUs (AMD EPYC).", "r²SCAN single point, 64 runs: from 8 s to 22 s (both of those: 40 atoms, 9 k-points) on 16 vCPUs, summing to 13 min.", "r²SCAN single point, 118 runs: from 12 s (24 atoms, 12 k-points) to 39 s (32 atoms, 12 k-points) on 4 vCPUs (AMD EPYC), summing to 47 min.", "r²SCAN DFPT permittivity and Born charges with their ground state (8 atoms, 96 k-points, further k-points of its own for the field's response): 41 s on 16 vCPUs (AMD EPYC).", "phono3py and FourPhonon, phonon Boltzmann transport with three-phonon scattering and randomly sampled four-phonon processes, after a fit of force constants to given forces (8 atoms, 1,430 three-phonon q-points): 5.5 min on 16 vCPUs (AMD EPYC).", "Together these used 8.2 vCPU-hours."]}}